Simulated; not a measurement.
{"formula": "Mn3InC", "space_group": "Pm-3m", "property": "surface energy and work function", "of": {"face": "(1 0 0)", "terminations": ["MnIn, with Mn2C at 2.01 Å beneath it as cut", "Mn2C, with MnIn at 2.01 Å beneath it as cut"]}, "method": {"name": "r²SCAN on a slab", "program": "dft", "known_error": "In our r²SCAN tests on four faces of Fe and Ni, work functions were 0.25 to 1.0 eV too low, and Fe's mean surface energy matched measurement; other magnets' are untested."}, "notes": ["The slab was started in the crystal's magnetic order, and no other was tried at the face.", "The surface stress is rough: in our test on one face of a metal, it went from 0.8 to 1.9 N/m with the mesh and the thickness.", "The moments are sizes, for each element's outermost atoms, however deep those lie. Each is within a sphere whose radius is about 0.4 of its atom's shortest bond, so a change in that bond at the face changes the value by that alone.", "The cut breaks 23.5 Mn–In (2.86 Å), 23.5 Mn–Mn (2.88 Å) and 5.9 Mn–C (2.01 Å) bonds per nm², for the two new faces together.", "The slab's two sides differ, so its energy and stress are their means, and any pair of numbers is in the order of the terminations.", "The slab is bare and stoichiometric. A learned potential (PET-OMat) chose its cut and starting positions, from which r²SCAN relaxed it, with its middle held. A reconstruction may have been missed, and no other thickness was tried.", "The remaining notes are on the crystal's structure and ground state.", "r²SCAN can give a metal moments that are too large, or that the real one lacks, and can choose the wrong order.", "r²SCAN's large moments on Mn made several metals' volumes over 5% too large in our tests."], "caution": "The crystal's structure or ground state is in some doubt; see the notes after the results.", "structure": {"cell": {"a": 4.085}, "sites": [["Mn", "3c", 0, 0.5, 0.5], ["In", "1a", 0, 0, 0], ["C", "1b", 0.5, 0.5, 0.5]], "relaxed_in": "r²SCAN", "starting_structure": "a calculated one from the Materials Project", "slab": {"atoms": 20, "thickness_A": 16.0, "surface_cell": {"a": 4.12, "b": 4.12, "gamma": 90.0}}}, "values": {"mean_surface_energy_J_per_m2": 1.39, "work_function_eV": [4.18, 4.07], "mean_tensile_surface_stress_averaged_over_directions_N_per_m": 1.5, "outer_atoms_move_out_from_slab_middle_A": [{"In": 0.08, "Mn": -0.01}, {"Mn": 0.01, "C": 0.05}], "moment_within_spheres_of_topmost_atoms_μB": [{"Mn": 3.44}, {"Mn": 3.56}], "their_moment_within_spheres_in_the_crystal_μB": [{"Mn": 2.91}, {"Mn": 3.19}]}, "ground_state": {"method": "r²SCAN", "program": "dft", "energy_above_hull_meV_per_atom": 0, "magnetic_order": "antiferromagnetic", "kind_of_order_is_decided_in_this_method": false}, "notes_on_the_results": {"notes": ["Another cut of this face gives 1.39 J/m², as the mean of its two sides.", "The remaining notes are on the crystal's structure and ground state.", "The magnetic order is undecided, since the lowest states are too close to rank with confidence.", "In its magnetic order, a distortion strains the crystal by up to 1.9% and shifts atoms by up to 0.02 Å, which is averaged out in the structure that is given."]}, "run_times": {"this_property": ["The learned potential PET-OMat, first guess at the structure, which DFT may not use (10 atoms): 6 s on 4 vCPUs (Intel Xeon).", "The learned potential PET-OMat, screening and relaxations of candidate slabs, 3 runs (at most 96 atoms): from 33 s (1 face) to 2.3 min (7 faces) on 16 vCPUs (AMD EPYC), summing to 3.7 min.", "r²SCAN relaxation in a fixed cell, 6 runs (spin-polarised, cell with vacuum): from 36 s (20 atoms, 81 k-points, 5 steps) to 4.5 min (50 atoms, 28 k-points, 6 steps) on 16 vCPUs (Intel Xeon), summing to 13 min.", "r²SCAN single point, 9 runs (spin-polarised): from 21 s (10 atoms, 1,764 k-points) to 5.5 min (50 atoms, 60 k-points, cell with vacuum) on 16 vCPUs, summing to 16 min.", "Together these used 8.7 vCPU-hours.", "These runs were for 6 cuts of its faces together."]}}